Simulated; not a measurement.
{"formula": "BaCuOsO5", "space_group": "C2/c", "property": "plasma frequency and Fermi velocity", "method": {"name": "r²SCAN+U (U = 3 eV on Cu)", "program": "The DFT code and BoltzTraP2 26.3.1", "known_error": "In our tests on 28 metals, its plasma frequencies missed the measured ones by 13% in the median and were mostly too high, most of all in the magnets Fe and FeSn, at 1.7 and 2.6 times the measured."}, "notes": ["BoltzTraP2 interpolated the bands from 7569 irreducible k-points. The sums over the Fermi surface are at 300 K, without spin–orbit coupling. The plasma frequency is Drude's, unscreened. All electrons are taken to have one mean free path λ, which isn't calculated. Correlations that make electrons heavier are left out.", "These figures depend on the U, and this method can leave a real Mott insulator metallic.", "These are the figures of the magnetic order that is given, and can change much with that order.", "The remaining notes are on the crystal's structure and ground state.", "r²SCAN+U can choose the wrong magnetic order, or give one to a crystal that really has none."], "caution": "Some of these results are doubtful; see the notes after them.", "values": {"plasma_frequency_eV": 0.86, "rms_fermi_velocity_1e5_m_per_s": 1.48, "resistivity_times_mean_free_path_1e-16_ohm_m2": 108, "lowest_plasma_frequency_eV": 0.54, "highest_plasma_frequency_eV": 1.27, "resistivity_times_mean_free_path_along_best_axis_1e-16_ohm_m2": 50.0, "resistivity_times_mean_free_path_along_worst_axis_1e-16_ohm_m2": 264}, "structure": {"cell": {"a": 6.621, "b": 9.526, "c": 7.311, "beta": 107.98}, "sites": [["Ba", "4e", 0, 0.3395, 0.25], ["Cu", "4e", 0, 0.6859, 0.25], ["Os", "4a", 0, 0, 0], ["O", "4e", 0, 0.0527, 0.25], ["O", "8f", 0.0888, 0.1815, 0.585], ["O", "8f", 0.2144, 0.4395, 0.9371]], "relaxed_in": "r²SCAN+U (U = 3 eV on Cu)", "starting_structure": "a calculated one from the Alexandria database"}, "ground_state": {"method": "r²SCAN+U", "program": "dft", "energy_above_hull_meV_per_atom": 51, "magnetic_order": "antiferromagnetic"}, "notes_on_the_results": {"notes": ["The plasma frequency is 1.27 eV along c, 0.54 along b and 0.54 normal to the bc plane, with a root mean square of 0.86. On their own k-mesh, these sums have 0.17 states per eV and atom at the Fermi level.", "The resistivity times λ is 50.0 × 10⁻¹⁶ Ω m² along c, 254 normal to the bc plane and 264 along b, with a harmonic mean of 108.", "In this method it has few carriers, whose number rests on a slight overlap of the bands, so these figures are only rough.", "The remaining notes are on the crystal's structure and ground state.", "The crystal comes out as a metal with its U, which suits insulators: a U favours moments, and an order of charges or orbitals that would open a gap can be missed.", "Spin–orbit coupling takes the ground state's density of states at the Fermi level from 0.22 to 0.34 per eV per atom."]}, "run_times": {"this_property": ["r²SCAN+U single point with band energies, 41 runs (32 atoms, 240 k-points, spin-polarised): from 2.5 min (bands at 361 k-points) to 6.2 min (bands at 360 k-points) on 16 vCPUs (Intel Xeon), summing to 2.8 h.", "BoltzTraP2, band interpolation and Boltzmann transport, 5 runs (32 atoms, 14 bands): from 3 s (150 irreducible k-points) to 39 s (2,736 irreducible k-points) on 4 vCPUs (AMD EPYC), summing to 57 s.", "BoltzTraP2, band interpolation and Boltzmann transport (32 atoms, 14 bands, 7,569 irreducible k-points): 2.5 min on 32 vCPUs (Intel Xeon).", "Together these used 47 vCPU-hours."]}}